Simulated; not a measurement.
{"formula": "ZnIn2GeN4", "space_group": "I-42m", "property": "phonon spectrum", "method": {"name": "harmonic phonons by finite displacements in r²SCAN", "program": "The DFT code for the forces and phonopy 4.13 for the interpolation, with our own scripts for the force constants and sums", "known_error": "In our tests of r²SCAN on insulators without moments, the highest optical frequency at Γ, without any longitudinal shift, was typically 1.3% from the measured one (91 crystals) and the entropy at 298 K 1.2% (62), with nine in ten within about 6 and 4%, but one soft polar mode was 30% too low."}, "notes": ["The force constants are from frozen waves at 4 distinct wavevectors, on a superlattice that is at least 9 Å across.", "The LO–TO splitting is from Born charges and ε∞ found by perturbation theory with r²SCAN.", "The optical frequencies at Γ are without the shift of the longitudinal modes.", "On a superlattice under 10 Å across the displacements may be off by 5% or more, since it has few of the long waves on which they rest.", "The sums over the modes are given whether or not the crystal survives to each temperature, and leave out anharmonicity and thermal expansion.", "An instability between the calculated wavevectors could be missed, as could a weak one to a uniform strain.", "The Debye temperature is that of a Debye spectrum with the same mean frequency, and can lie far from the usual one, which rests on the sound waves.", "The dispersion's lines are in the reciprocal axes of the conventional cell, and run from Γ up to the wave that doubles the primitive cell. A point with * is interpolated, which is least sure for the lowest branches, and can make a real mode imaginary. At ζ = 0 the longitudinal modes have their shift for that direction. On a superlattice under 10 Å across, a low mode with * can be off by half or more, as one was in our test of HfVGe.", "Wavevectors q are in the reciprocal axes of the conventional cell."], "structure": {"cell": {"a": 4.774, "c": 9.396}, "sites": [["Zn", "2a", 0, 0, 0], ["In", "4d", 0, 0.5, 0.25], ["Ge", "2b", 0, 0, 0.5], ["N", "8i", 0.2318, 0.2318, 0.3896]], "relaxed_in": "r²SCAN", "starting_structure": "a calculated one from the Alexandria database"}, "values": {"has_imaginary_modes": false, "highest_frequency_cm-1": 717, "optical_frequencies_at_gamma_cm-1": [141, 142, 142, 165, 179, 179, 240, 240, 295, 453, 453, 456, 522, 529, 529, 574, 627, 639, 649, 649, 698], "highest_longitudinal_frequency_at_gamma_cm-1": 715, "frequencies_at_zone_boundary_cm-1": {"q = (1/2, 1/2, 0)": [87, 87, 98, 115, 122, 130, 151, 167, 214, 236, 272, 287, 440, 442, 460, 516, 521, 549, 582, 630, 649, 652, 664, 707], "q = (0, 0, 1)": [96, 96, 118, 127, 127, 147, 147, 154, 170, 234, 268, 268, 451, 451, 489, 544, 544, 552, 562, 627, 642, 642, 702, 717], "q = (1/2, 0, 1/2)": [98, 108, 119, 121, 137, 145, 173, 180, 195, 223, 234, 272, 410, 488, 492, 501, 552, 558, 606, 606, 639, 676, 680, 704]}, "dispersion_cm-1": {"(ζ, 0, 0)": {"ζ = 0": [0, 0, 0, 141, 142, 142, 165, 179, 179, 240, 250, 295, 453, 456, 474, 522, 529, 574, 604, 627, 639, 649, 696, 698], "ζ = 1/4*": [63, 67, 95, 126, 139, 149, 158, 172, 186, 234, 247, 288, 430, 473, 483, 513, 539, 566, 611, 621, 632, 662, 690, 700], "ζ = 1/2*": [106, 107, 110, 115, 148, 151, 167, 178, 182, 233, 234, 272, 410, 490, 490, 502, 552, 557, 600, 626, 627, 675, 681, 704], "ζ = 3/4*": [99, 106, 121, 128, 132, 146, 151, 160, 191, 243, 250, 260, 426, 464, 498, 521, 545, 563, 576, 629, 634, 654, 696, 712], "ζ = 1": [96, 96, 118, 127, 127, 147, 147, 154, 170, 234, 268, 268, 451, 451, 489, 544, 544, 552, 562, 627, 642, 642, 702, 717]}, "(ζ, ζ, 0)": {"ζ = 0": [0, 0, 0, 141, 142, 142, 165, 179, 179, 240, 250, 295, 453, 456, 474, 522, 529, 574, 604, 627, 639, 649, 696, 698], "ζ = 1/8*": [37, 51, 74, 131, 143, 148, 157, 170, 188, 241, 245, 291, 447, 452, 486, 517, 531, 569, 607, 621, 641, 653, 693, 700], "ζ = 1/4*": [66, 97, 113, 134, 137, 137, 147, 164, 193, 228, 257, 286, 440, 448, 492, 511, 533, 556, 607, 615, 643, 659, 683, 703], "ζ = 3/8*": [85, 96, 109, 120, 130, 135, 143, 171, 201, 232, 268, 286, 439, 442, 473, 518, 524, 548, 590, 624, 644, 663, 667, 706], "ζ = 1/2": [87, 87, 98, 115, 122, 130, 151, 167, 214, 236, 272, 287, 440, 442, 460, 516, 521, 549, 582, 630, 649, 652, 664, 707]}, "(0, 0, ζ)": {"ζ = 0": [0, 0, 0, 141, 142, 142, 166, 179, 179, 240, 240, 297, 453, 453, 522, 524, 529, 529, 574, 627, 649, 649, 698, 715], "ζ = 1/4*": [33, 33, 52, 138, 141, 141, 166, 173, 173, 245, 245, 290, 453, 453, 511, 531, 531, 534, 572, 627, 648, 648, 699, 715], "ζ = 1/2*": [62, 62, 100, 130, 137, 137, 162, 162, 164, 256, 256, 273, 452, 452, 500, 537, 537, 544, 568, 627, 646, 646, 700, 716], "ζ = 3/4*": [86, 86, 122, 131, 131, 140, 152, 152, 164, 249, 265, 265, 451, 451, 492, 542, 542, 550, 563, 627, 643, 643, 701, 717], "ζ = 1": [96, 96, 118, 127, 127, 147, 147, 154, 170, 234, 268, 268, 451, 451, 489, 544, 544, 552, 562, 627, 642, 642, 702, 717]}}, "density_of_states": {"bin_width_cm-1": 40, "percent_of_modes": [0, 2, 11, 16, 7, 4, 8, 2, 0, 0, 4, 5, 7, 7, 5, 7, 9, 7]}, "mean_frequency_cm-1": 369, "mean_frequency_by_element_cm-1": {"Zn": 168, "In": 165, "Ge": 268, "N": 547}, "debye_temperature_of_the_mean_frequency_K": 708, "widest_gap_cm-1": 113, "branch_groups": [{"branches": 12, "range_cm-1": [0, 297], "kinetic_energy_percent": {"In": 47, "Zn": 24, "Ge": 21}}, {"branches": 12, "range_cm-1": [410, 717], "kinetic_energy_percent": {"N": 93}}], "zero_point_energy_meV_per_atom": 68.7, "vibrational_free_energy_meV_per_atom": {"50 K": 68, "100 K": 67, "200 K": 57, "298 K": 40, "600 K": -47, "1000 K": -218}, "vibrational_entropy_J_per_K_mol_atoms": {"50 K": 1.4, "100 K": 5.4, "200 K": 13.3, "298 K": 19.9, "600 K": 34.7, "1000 K": 46.8}, "isochoric_heat_capacity_J_per_K_mol_atoms": {"50 K": 3.4, "100 K": 8.3, "200 K": 14.7, "298 K": 18.6, "600 K": 22.9, "1000 K": 24.2}, "isochoric_specific_heat_at_298_K_J_per_g_K": 0.352, "mean_on_site_force_constant_N_per_m": {"Zn": 126, "In": 259, "Ge": 401, "N": 262}, "rms_displacement_along_one_axis_at_298_K_Å": {"Zn": 0.077, "In": 0.067, "Ge": 0.059, "N": 0.07}, "rms_displacement_along_one_axis_at_0_K_Å": {"Zn": 0.042, "In": 0.033, "Ge": 0.034, "N": 0.051}, "rms_displacement_by_axis_at_298_K_Å": {"Zn": {"c": 0.078, "perpendicular to c": 0.076}, "In": {"c": 0.068, "perpendicular to c": 0.067}, "Ge": {"c": 0.057, "perpendicular to c": 0.06}, "N": {"c": 0.07, "perpendicular to c": 0.07}}}, "ground_state": {"method": "r²SCAN", "program": "dft", "energy_above_hull_meV_per_atom": 47, "magnetic_order": "none"}, "notes_on_the_results": {"notes": ["The zone's boundary is listed only where a wave doubles the cell. The softest mode there has 93% of its kinetic energy on In, and moves the atoms mostly perpendicular to c. In moves furthest.", "The remaining notes are on the crystal's structure and ground state.", "At its size, the gap in r²SCAN is typically 20 to 40% too narrow, by our tests, and can be under half the real one."]}, "run_times": {"this_property": ["r²SCAN single point (8 atoms, 576 k-points): 22 s on 4 vCPUs (AMD EPYC).", "r²SCAN single point, 34 runs: from 12 s (8 atoms, 576 k-points) to 31 s (16 atoms, 288 k-points) on 16 vCPUs (AMD EPYC), summing to 13 min.", "r²SCAN DFPT permittivity and Born charges with their ground state (8 atoms, 400 k-points, further k-points of its own for the field's response): 27 s on 16 vCPUs (AMD EPYC).", "phonopy, phonon spectrum and thermal properties from given force constants (8 atoms): 3 s on 4 vCPUs (Intel Xeon).", "phonopy, phonon density of states from given force constants (8 atoms): 2 s on 4 vCPUs (Intel Xeon).", "phonopy, phonon dispersion from given force constants (8 atoms): 1 s on 4 vCPUs (Intel Xeon).", "Together these used 3.6 vCPU-hours."]}}